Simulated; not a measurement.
{"material": "amorphous Si₆₄Zn₂₃Zr₁₃ oxide", "family": "silicate glasses and oxynitrides", "design": {"base": "Si", "second": "Zr", "second_percent": 13, "third": "Zn", "third_percent": 23, "fourth": null, "fourth_percent": 0, "nitrogen": 0}, "nominal_atomic_percent": {"O": 63.9, "Si": 23.1, "Zn": 8.3, "Zr": 4.69}, "method": "One cell of this glass, which learned potentials quenched from the melt and DFT then relaxed. One cell's values scatter about the glass's. Springs kept the hot anions from pairing. So fast a quench leaves more disorder than a real glass has, and the composition may really crystallise or unmix. VASP then calculated the cells in r²SCAN+rVV10 at one k-point, without spin. A cell counts as relaxed if no force is over 0.15 eV/Å. A learned potential proposes how the ions follow a strain or a field, and directions in which it slides are pinned. That can leave one cell's modulus a fifth too high. The moduli are Voigt's averages, an upper bound. Neighbours are counted within 1.32 times the cation's usual distance to its three nearest anions, and their means are over the cations. The mean bond length averages each kind of bond's median. The formation energy is from the elements' crystals and molecules, whose runs had their own cutoff and k-meshes, with no correction. The electrons' responses are plain r²SCAN's. The spectrum is of independent electrons on a finer mesh, with the empty bands raised by HSE06's shift. Tauc's line is fitted where α is 30,000 to 200,000 per cm, and no gap is given where it ends well below the cells' lowest transitions. The index is at 633 nm, from ε∞ in a finite field, with that spectrum's dispersion.", "check_against_measurements": {"summary": "Against measurements on dense films and bulk glasses of oxides and oxynitrides, this method's mean error, and its root-mean-square error in a change, were: density 1% low and 5% (45 cases); Young's modulus 18% low and 21% (29 cases); index 1% high and 3% (34 cases); dielectric constant κ 3% low and 37% (76 cases); Tauc gap 13% low and 23% (31 cases, and 1 with no value). Over amorphous materials of all sorts, they were 1% high and 2% for 50 bond lengths, and 1% high and 13% for 53 coordination numbers. No formation energy or thermal conductivity was compared.", "properties": {"density": {"bar": "met", "least_change_taken_as_resolved": "12%"}, "Young's modulus": {"bar": "missed, with an error in a change of 21% (23% among films), against a bar of 11% and 64% for predicting no change", "least_change_taken_as_resolved": "26%"}, "refractive index": {"bar": "missed, with an error in a change of 4.1% among films, against a bar of 3.5% and 19% for predicting no change", "least_change_taken_as_resolved": "7%"}, "dielectric constant κ": {"bar": "missed, with an error in a change of 37% (45% among films), against a bar of 15% and 90% for predicting no change", "least_change_taken_as_resolved": "45%"}, "Tauc gap": {"bar": "missed, with an error in a change of 23%, against a bar of 9% and 39% for predicting no change", "least_change_taken_as_resolved": "26%"}, "mean bond length": {"bar": "missed, with an error in a change of 2.7% among films, against a bar of 2% and 22% for predicting no change", "least_change_taken_as_resolved": "4%"}, "mean coordination number": {"bar": "missed, with an error in a change of 13% (15% among films), against a bar of 10% and 69% for predicting no change", "least_change_taken_as_resolved": "17%"}}}, "atoms_in_the_cell": {"O": 64, "Si": 23, "Zn": 8, "Zr": 5}, "density_g_per_cm3": 3.233, "youngs_modulus_gpa": 66.553, "mean_coordination": 4.194, "mean_bond_length_angstrom": 1.779, "formation_energy_ev_per_atom": -2.821, "static_dielectric_constant": 6.367, "refractive_index": 1.65, "tauc_gap_ev": 5.778, "bulk_modulus_gpa": 31.629, "shear_modulus_gpa": 28.954, "electronic_dielectric_constant": 2.675, "hse06_gap_between_levels_at_gamma_ev": 5.328, "failures": [], "structure_from_the_learned_potential": {"cubic_cell_side_angstrom": 11.137, "positions_angstrom": {"O": [[7.375, 5.982, 5.699], [1.985, 4.384, 6.222], [8.4, 6.1, 11.095], [5.415, 9.87, 1.674], [0.377, 1.618, 5.233], [3.756, 3.391, 3.502], [4.973, 0.066, 7.177], [4.334, 9.832, 5.01], [1.902, 1.224, 7.247], [10.902, 10.709, 6.698], [6.205, 2.953, 4.249], [4.318, 2.662, 7.679], [4.32, 0.912, 2.529], [1.503, 3.937, 1.036], [6.433, 0.196, 5.046], [3.934, 1.345, 5.069], [5.028, 5.298, 4.737], [1.885, 5.102, 9.805], [3.547, 6.291, 1.967], [8.797, 10.129, 5.2], [8.476, 4.146, 4.082], [9.914, 5.974, 5.131], [10.427, 0.549, 9.911], [3.896, 8.918, 7.98], [8.826, 9.741, 9.365], [6.345, 3.382, 9.34], [2.687, 7.961, 5.792], [4.698, 4.996, 11.029], [2.766, 8.852, 3.226], [5.705, 4.632, 2.258], [0.427, 2.972, 9.868], [5.768, 7.13, 1.292], [5.192, 7.358, 6.336], [10.04, 6.986, 9.211], [9.711, 8.331, 1.588], [9.908, 8.433, 7.036], [7.169, 3.123, 7.161], [3.207, 7.904, 10.871], [7.986, 0.401, 7.253], [3.247, 10.337, 0.712], [7.42, 7.485, 9.074], [9.589, 2.534, 0.421], [11.052, 8.847, 4.659], [8.49, 1.65, 4.933], [0.61, 3.926, 3.958], [9.078, 2.523, 9.012], [7.927, 2.191, 2.423], [5.232, 1.129, 0.129], [6.07, 9.793, 9.194], [3.314, 6.484, 8.028], [3.526, 10.89, 9.32], [8.371, 5.01, 8.681], [5.452, 4.998, 7.309], [0.603, 9.613, 0.129], [10.506, 1.89, 2.797], [8.144, 6.611, 3.239], [9.217, 0.123, 1.365], [0.951, 8.574, 8.689], [1.91, 1.656, 3.233], [0.988, 6.544, 3.353], [1.914, 10.523, 5.274], [7.643, 8.948, 0.14], [2.981, 2.73, 10.289], [0.498, 6.451, 7.118]], "Si": [[8.47, 5.697, 4.53], [7.791, 2.708, 3.952], [0.533, 2.339, 3.782], [1.701, 3.703, 10.62], [7.938, 0.308, 5.679], [3.743, 7.636, 7.016], [10.146, 9.456, 5.797], [2.816, 9.266, 4.776], [1.036, 0.444, 6.126], [10.218, 2.135, 10.132], [5.206, 4.088, 3.699], [4.933, 0.073, 5.559], [4.925, 5.718, 1.326], [4.613, 0.074, 1.149], [4.717, 10.229, 8.426], [7.407, 9.011, 9.658], [5.813, 5.913, 6.023], [7.883, 3.485, 8.599], [9.304, 1.671, 1.762], [10.953, 7.628, 8.004], [3.468, 1.786, 3.517], [5.671, 3.478, 7.782], [8.566, 6.382, 9.502]], "Zn": [[3.518, 6.187, 9.957], [1.801, 5.222, 7.919], [9.512, 0.046, 8.232], [3.012, 1.534, 8.836], [10.897, 7.991, 3.014], [4.895, 2.95, 10.859], [1.806, 5.343, 2.157], [2.873, 2.756, 6.344]], "Zr": [[2.143, 9.417, 10.116], [7.911, 7.33, 1.404], [9.782, 9.879, 0.132], [3.945, 8.51, 1.619], [0.693, 5.608, 5.106]]}}, "structure_relaxed_by_dft": {"cubic_cell_side_angstrom": 11.081, "positions_angstrom": {"O": [[7.369, 5.987, 5.741], [1.972, 4.397, 6.213], [8.331, 6.062, 0.023], [5.399, 9.795, 1.71], [0.366, 1.666, 5.166], [3.719, 3.394, 3.526], [4.931, 0.034, 7.102], [4.247, 9.731, 4.947], [1.859, 1.257, 7.2], [10.792, 10.688, 6.627], [6.165, 2.931, 4.27], [4.328, 2.636, 7.572], [4.339, 0.962, 2.477], [1.534, 3.809, 1.067], [6.366, 0.111, 4.934], [3.891, 1.309, 5.015], [5.029, 5.304, 4.729], [1.856, 5.077, 9.817], [3.517, 6.222, 1.958], [8.743, 10.006, 5.106], [8.455, 4.112, 4.15], [9.909, 5.95, 5.139], [10.404, 0.498, 9.848], [3.775, 8.895, 7.918], [8.748, 9.694, 9.314], [6.365, 3.305, 9.263], [2.611, 7.865, 5.737], [4.724, 4.969, 10.953], [2.632, 8.818, 3.175], [5.684, 4.584, 2.256], [0.492, 2.893, 9.802], [5.729, 7.098, 1.311], [5.147, 7.356, 6.325], [9.977, 6.989, 9.241], [9.659, 8.318, 1.602], [9.817, 8.403, 7.028], [7.179, 3.128, 7.068], [3.193, 7.879, 10.817], [7.873, 0.325, 7.162], [3.254, 10.3, 0.718], [7.358, 7.412, 9.047], [9.508, 2.536, 0.342], [11.044, 8.729, 4.683], [8.438, 1.572, 4.857], [0.739, 3.985, 3.898], [9.106, 2.457, 8.861], [7.864, 2.253, 2.382], [5.295, 1.085, 0.097], [5.98, 9.696, 9.153], [3.272, 6.428, 7.994], [3.488, 10.869, 9.273], [8.395, 4.957, 8.682], [5.446, 4.992, 7.309], [0.607, 9.554, 0.23], [10.436, 2.017, 2.748], [8.085, 6.563, 3.275], [9.183, 0.157, 1.372], [0.901, 8.61, 8.676], [1.893, 1.638, 3.166], [1.013, 6.539, 3.315], [1.864, 10.482, 5.253], [7.584, 8.906, 0.156], [3.044, 2.728, 10.219], [0.481, 6.449, 7.151]], "Si": [[8.454, 5.67, 4.567], [7.748, 2.693, 3.941], [0.555, 2.401, 3.721], [1.735, 3.645, 10.588], [7.862, 0.232, 5.584], [3.675, 7.587, 6.982], [10.088, 9.383, 5.763], [2.712, 9.199, 4.734], [0.99, 0.485, 6.077], [10.204, 2.091, 10.039], [5.182, 4.074, 3.707], [4.875, 0.026, 5.485], [4.908, 5.672, 1.321], [4.642, 0.064, 1.137], [4.651, 10.172, 8.369], [7.338, 8.948, 9.617], [5.8, 5.919, 6.029], [7.899, 3.441, 8.516], [9.242, 1.723, 1.721], [10.866, 7.628, 8.017], [3.447, 1.783, 3.47], [5.679, 3.453, 7.711], [8.517, 6.336, 9.512]], "Zn": [[3.505, 6.156, 9.918], [1.735, 5.169, 7.936], [9.408, 0.048, 8.165], [3.005, 1.563, 8.744], [10.961, 8.03, 2.933], [4.955, 2.915, 10.785], [1.784, 5.201, 2.229], [2.862, 2.769, 6.259]], "Zr": [[2.117, 9.414, 10.105], [7.868, 7.321, 1.46], [9.728, 9.841, 0.135], [3.908, 8.446, 1.631], [0.758, 5.707, 5.113]]}}, "run_times": ["melt and quench on the learned potential PET-MAD-S 1.6 (with VASP's single points, to correct its pressure), 6 runs (99 to 100 atoms): 3,002 to 3,280 s each on 4 vCPUs (Intel Xeon).", "r²SCAN+rVV10 relaxation in VASP, 6 runs (99 to 100 atoms): 469 to 2,250 s each on 16 vCPUs (AMD EPYC, Intel Xeon).", "r²SCAN response to a field in VASP, 4 runs (99 to 100 atoms): 1,294 to 2,435 s each on 16 vCPUs (AMD EPYC).", "r²SCAN response to a field in VASP (again, by damped steps, as the Born charges had missed their sum rule) (100 atoms): 3,309 s on 16 vCPUs (AMD EPYC).", "r²SCAN+rVV10 force constants in VASP, 4 runs (99 to 100 atoms): 904 to 1,300 s each on 16 vCPUs (Intel Xeon).", "r²SCAN+rVV10 elastic constants in VASP, 6 runs (99 to 100 atoms): 1,569 to 3,018 s each on 16 vCPUs (AMD EPYC, Intel Xeon).", "HSE06 levels in VASP, 4 runs (99 to 100 atoms): 200 to 305 s each on 16 vCPUs (AMD EPYC, Intel Xeon).", "r²SCAN optical spectrum in VASP, 4 runs (99 to 100 atoms): 519 to 881 s each on 16 vCPUs (AMD EPYC)."]}